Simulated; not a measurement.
{"material": "amorphous Hf₅₇Al₂₈Ba₁₅ oxide", "family": "amorphous high-κ oxides", "design": {"base": "Hf", "second": "Al", "second_percent": 28, "third": "Ba", "third_percent": 15, "fourth": null, "fourth_percent": 0, "nitrogen": 0}, "nominal_atomic_percent": {"Al": 10.33, "Ba": 5.54, "Hf": 21.03, "O": 63.1}, "method": "The learned potential PET-MAD-S 1.6 cooled 6 melts of about 99 atoms (starting temperature 4400 to 4500 K) at 96 to 99 K/ps, with its pressure corrected to DFT's, to 45% of their starting temperature, and then to 300 K in a few ps. r²SCAN+rVV10 then relaxed each glass's atoms and volume at 0 K. Springs kept the hot anions from pairing. So fast a quench leaves more disorder than a real glass has, and the composition may really crystallise or unmix. VASP then calculated the cells in r²SCAN+rVV10 at one k-point, without spin. A cell counts as relaxed if no force is over 0.15 eV/Å. A learned potential proposes how the ions follow a strain or a field, and directions in which it slides are pinned. That can leave one cell's modulus a fifth too high. The moduli are Voigt's averages, an upper bound. Neighbours are counted within 1.32 times the cation's usual distance to its three nearest anions, and their means are over the cations. The mean bond length averages each kind of bond's median. The formation energy is from the elements' crystals and molecules, whose runs had their own cutoff and k-meshes, with no correction. The electrons' responses are plain r²SCAN's. The spectrum is of independent electrons on a finer mesh, with the empty bands raised by HSE06's shift. Tauc's line is fitted where α is 30,000 to 200,000 per cm, and no gap is given where it ends well below the cells' lowest transitions. The index is at 633 nm, from ε∞ in a finite field, with that spectrum's dispersion.", "check_against_measurements": {"summary": "Against measurements on dense films and bulk glasses of oxides and oxynitrides, this method's mean error, and its root-mean-square error in a change, were: density 1% low and 5% (45 cases); Young's modulus 18% low and 21% (29 cases); index 1% high and 3% (34 cases); dielectric constant κ 3% low and 37% (76 cases); Tauc gap 13% low and 23% (31 cases, and 1 with no value). Over amorphous materials of all sorts, they were 1% high and 2% for 50 bond lengths, and 1% high and 13% for 53 coordination numbers. No formation energy or thermal conductivity was compared.", "properties": {"density": {"bar": "met", "least_change_taken_as_resolved": "12%"}, "Young's modulus": {"bar": "missed, with an error in a change of 21% (23% among films), against a bar of 11% and 64% for predicting no change", "least_change_taken_as_resolved": "26%"}, "refractive index": {"bar": "missed, with an error in a change of 4.1% among films, against a bar of 3.5% and 19% for predicting no change", "least_change_taken_as_resolved": "7%"}, "dielectric constant κ": {"bar": "missed, with an error in a change of 37% (45% among films), against a bar of 15% and 90% for predicting no change", "least_change_taken_as_resolved": "57%"}, "Tauc gap": {"bar": "missed, with an error in a change of 23%, against a bar of 9% and 39% for predicting no change", "least_change_taken_as_resolved": "26%"}, "mean bond length": {"bar": "missed, with an error in a change of 2.7% among films, against a bar of 2% and 22% for predicting no change", "least_change_taken_as_resolved": "4%"}, "mean coordination number": {"bar": "missed, with an error in a change of 13% (15% among films), against a bar of 10% and 69% for predicting no change", "least_change_taken_as_resolved": "17%"}}}, "density_g_per_cm3": {"mean": 7.221, "standard_error": 0.089, "cells": 6}, "youngs_modulus_gpa": {"mean": 119.949, "standard_error": 6.987, "cells": 6}, "refractive_index": {"mean": 1.931, "standard_error": 0.016, "cells": 4}, "static_dielectric_constant": {"mean": 14.799, "standard_error": 0.552, "cells": 4}, "tauc_gap_ev": {"mean": 5.655, "standard_error": 0.075, "cells": 4}, "mean_coordination": {"mean": 5.991, "standard_error": 0.088, "cells": 6}, "mean_bond_length_angstrom": {"mean": 2.184, "standard_error": 0.008, "cells": 6}, "formation_energy_ev_per_atom": {"mean": -3.55, "standard_error": 0.006, "cells": 6}, "reuss_lower_bound_on_youngs_modulus_gpa": 109.276, "neighbours": {"Al": {"O": {"number": 4.532, "median_distance_angstrom": 1.797}}, "Ba": {"O": {"number": 8.303, "median_distance_angstrom": 2.832}}, "Hf": {"O": {"number": 6.104, "median_distance_angstrom": 2.094}}, "O": {"Al": {"number": 0.747, "median_distance_angstrom": 1.797}, "Ba": {"number": 0.729, "median_distance_angstrom": 2.832}, "Hf": {"number": 2.029, "median_distance_angstrom": 2.094}}}, "spectrum": {"note": "Near and below the gap it includes the defect states that so fast a quench leaves.", "photon_energy_ev": [4.7, 5.2, 5.7, 6.2, 6.7, 7.2, 7.7, 8.2, 8.7], "epsilon_2": [0.0, 0.0, 0.035, 0.34, 1.112, 2.318, 3.404, 4.114, 4.322]}, "notes_on_the_results": {"remarks": ["HSE06's highest filled and lowest empty levels at Γ, which may be a defect's, lie 5.50, 5.50, 5.58, 5.36 eV apart in the cells. It puts the six levels on each side of the gap 1.11 eV further apart, on average, than r²SCAN does.", "Tauc's line is fitted to the cells' mean r²SCAN spectrum of independent electrons, raised by that much, where α is 30,000 to 200,000 cm⁻¹. α first reaches 10,000 cm⁻¹ at 5.85 eV and 100,000 cm⁻¹ at 6.55 eV.", "The cells' own indices are 1.922, 1.890, 1.960, 1.949, and those cells' mean density is 7.250 g/cm³."]}, "run_times": ["melt and quench on the learned potential PET-MAD-S 1.6 (with VASP's single points, to correct its pressure), 6 runs (97 to 103 atoms): 6,800 to 8,560 s each on 4 vCPUs (AMD EPYC).", "r²SCAN+rVV10 relaxation in VASP, 6 runs (97 to 103 atoms): 514 to 1,581 s each on 16 vCPUs (AMD EPYC, Intel Xeon).", "r²SCAN response to a field in VASP, 4 runs (98 to 100 atoms): 861 to 1,764 s each on 16 vCPUs (AMD EPYC, Intel Xeon).", "r²SCAN+rVV10 force constants in VASP, 4 runs (98 to 100 atoms): 704 to 1,669 s each on 16 vCPUs (AMD EPYC, Intel Xeon).", "r²SCAN+rVV10 elastic constants in VASP, 6 runs (97 to 103 atoms): 1,223 to 2,543 s each on 16 vCPUs (AMD EPYC).", "HSE06 levels in VASP, 4 runs (98 to 100 atoms): 259 to 368 s each on 16 vCPUs (AMD EPYC, Intel Xeon).", "r²SCAN optical spectrum in VASP, 4 runs (98 to 100 atoms): 580 to 1,037 s each on 16 vCPUs (AMD EPYC, Intel Xeon)."]}